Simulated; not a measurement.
{"formula": "C4H2CoN2O5S", "space_group": "P2_1", "property": "Bader charges", "method": {"name": "r²SCAN+rVV10, with Bader's analysis of the density", "program": "our DFT code", "known_error": "In our tests on over 100 crystals, our DFT code's and VASP's mean charges of an element differed by 0.01 e in the median, and by about 0.3 e at most, in perchlorates, where our DFT code's match a calculation with all the electrons."}, "notes": ["Sites are numbered by element in the order of the structure's list, and are given only where an element's atoms differ by 0.05 e or more.", "A Bader charge is not an oxidation state: in a salt it's usually smaller, and in an alloy it also counts how the atoms share the space.", "Our own script averages the atoms' charges, and gives any maximum of the density on a bond between two like atoms of a non-metal or metalloid to those atoms.", "The remaining notes are on the crystal's structure and ground state.", "Without a U, the gap in r²SCAN+rVV10 of a compound with moments on an open d shell can be several times too narrow.", "r²SCAN+rVV10 can choose the wrong magnetic order, or give one to a crystal that really has none."], "values": {"mean_charges_e": {"Co": 1.46, "C": 1.17, "O": -1.25, "N": -1.36, "H": 0.65, "S": 1.51}, "charges_of_unlike_sites_e": {"C1": 1.81, "C2": 0.56, "C3": 1.78, "C4": 0.57, "C5": 0.54, "C6": 0.54, "C7": 1.82, "C8": 1.78, "O1": -1.25, "O2": -1.27, "O3": -1.23, "O4": -1.24, "O5": -1.25, "O6": -1.24, "O7": -1.25, "O8": -1.28, "O9": -1.23, "O10": -1.25, "S1": 1.54, "S2": 1.49}, "mean_basin_volumes_Å3": {"Co": 9.1, "C": 6.6, "O": 15.6, "N": 13.0, "H": 1.5, "S": 18.7}}, "structure": {"cell": {"a": 6.995, "b": 6.993, "c": 13.214, "beta": 91.13}, "sites": [["Co", "2a", 0.2024, 0, 0.3189], ["Co", "2a", 0.2755, -0.0008, 0.8204], ["C", "2a", 0.1013, 0.3167, 0.1911], ["C", "2a", 0.1909, 0.1767, 0.1205], ["C", "2a", 0.2108, 0.3402, 0.9382], ["C", "2a", 0.2267, 0.1836, 0.0157], ["C", "2a", 0.398, 0.0688, 0.511], ["C", "2a", 0.4153, 0.0627, 0.6177], ["C", "2a", 0.4278, 0.6279, 0.3106], ["C", "2a", 0.4539, 0.5845, 0.5691], ["O", "2a", 0.0084, 0.4528, 0.1539], ["O", "2a", 0.0715, 0.4165, 0.6797], ["O", "2a", 0.1185, 0.2763, 0.284], ["O", "2a", 0.189, 0.5091, 0.9629], ["O", "2a", 0.2313, 0.2832, 0.8471], ["O", "2a", 0.2819, 0.5839, 0.5459], ["O", "2a", 0.2956, 0.7249, 0.3463], ["O", "2a", 0.3525, 0.7231, 0.8245], ["O", "2a", 0.4523, 0.5885, 0.2186], ["O", "2a", 0.4786, 0.0872, 0.34], ["N", "2a", 0.2199, 0.0317, 0.4786], ["N", "2a", 0.2304, 0.006, 0.161], ["N", "2a", 0.2525, 0.0108, 0.661], ["N", "2a", 0.2907, 0.0171, 0.9811], ["H", "2a", 0.1384, 0.3859, 0.7439], ["H", "2a", 0.1572, 0.4915, 0.6355], ["H", "2a", 0.2837, 0.6337, 0.8694], ["H", "2a", 0.3999, 0.6578, 0.7639], ["S", "2a", 0.0856, 0.9827, 0.5742], ["S", "2a", 0.3042, 0.8619, 0.0728]], "relaxed_in": "r²SCAN+rVV10", "starting_structure": "a measured one from the Crystallography Open Database"}, "ground_state": {"method": "r²SCAN+rVV10", "program": "our DFT code", "energy_above_hull_meV_per_atom": 186, "magnetic_order": "antiferromagnetic"}, "run_times": {"this_property": ["Our DFT code, r²SCAN+rVV10 single point with Bader charges (60 atoms, 64 k-points, spin-polarised): 6.1 min on 16 vCPUs (AMD EPYC)."]}}